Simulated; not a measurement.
{"formula": "MgMnN2", "space_group": "R-3m", "property": "lattice thermal conductivity", "of": {"temperature_K": 300}, "method": {"name": "the phonons' Boltzmann equation with three-phonon, four-phonon and isotope scattering but none by spins, and wave-like tunnelling between branches, on forces from r²SCAN", "program": "The DFT code, phono3py 4.13 and FourPhonon 1.3, with our own scripts for the force constants", "known_error": "In our test of r²SCAN near 300 K on 44 crystals that are bonded in three dimensions, it lay typically 13% above single crystals' measured values and 50% above polycrystals', and one in ten was off by a factor of 2. None of those was a metal or a magnet, or held hydrogen."}, "notes": ["The conductivity is a mean over directions, for the perfect lattice as it is at 0 K, whether or not that survives to this temperature.", "The force constants were fitted to the forces in 40 randomly displaced supercells, with Born charges found by perturbation theory with PBEsol+U, on the crystal as relaxed in that, with a U of 3.9 eV on Mn.", "The strongest bonds set the cubic forces' share, which says little of a loosely held atom.", "The carriers' medians are weighted by the heat that each mode carries, and that of the free path needn't be the product of the other two. These medians follow whichever modes still carry the heat, so more scattering can raise them.", "Branches are counted from the lowest at each wavevector.", "The phonons' mesh has 3,249 wavevectors, and a listed mode's share of the heat is that of all its equivalent wavevectors together. The modes nearest Γ also stand for the longer waves that the mesh misses, so their shares, and those of the lowest frequencies, depend on the mesh.", "Tunnelling between branches is in the conductivity, and is left out of the shares of the heat and of the medians.", "The grains' walls are taken to scatter every phonon. The values by axis within one grain include tunnelling.", "The crystal is taken as perfectly ordered, and any mixing of its elements on one kind of site, as in a solid solution, would usually lower the conductivity, and greatly if their masses differ widely.", "The heat capacity and the diffusivity too are the vibrations' alone.", "Wavevectors q are in the reciprocal axes of the conventional cell.", "The remaining notes are on the crystal's structure and ground state.", "r²SCAN can choose the wrong magnetic order, or give one to a crystal that really has none."], "caution": "The crystal's structure or ground state is in some doubt; see the notes after the results.", "structure": {"cell": {"a": 2.92, "c": 14.7}, "sites": [["Mg", "3a", 0, 0, 0], ["Mn", "3b", 0, 0, 0.5], ["N", "6c", 0, 0, 0.2413]], "relaxed_in": "r²SCAN", "starting_structure": "a calculated one from the Materials Project"}, "values": {"conductivity_W_per_m_K": 33, "conductivity_by_axis_W_per_m_K": {"a": 38, "b": 38, "c": 24}, "isotopically_pure_conductivity_W_per_m_K": 35, "conductivity_in_100_nm_grains_W_per_m_K": 20, "conductivity_by_axis_within_one_100_nm_grain_W_per_m_K": {"a": 24, "b": 24, "c": 12}, "frequency_below_which_heat_is_carried_in_100_nm_grains_cm-1": {"50%": 206, "90%": 391}, "percent_of_heat_by_the_lowest_three_branches_in_100_nm_grains": 71, "lattice_thermal_diffusivity_mm2_per_s": 10, "isochoric_heat_capacity_MJ_per_m3_K": 3.24, "heat_carriers": {"median_free_path_nm": 49, "median_speed_km_per_s": 5.0, "median_lifetime_ps": 9.2, "percent_of_heat_capacity_that_carries_half_the_heat": 1.9}, "frequency_below_which_heat_is_carried_cm-1": {"50%": 167, "90%": 341}, "percent_of_heat_by_frequency_cm-1": {"0 to 50": 4, "50 to 100": 26, "100 to 150": 17, "150 to 200": 17, "200 to 250": 14, "250 to 300": 8, "300 to 350": 6, "350 to 400": 3, "400 to 450": 1, "over 450": 5}, "percent_of_heat_by_branch": {"1": 22, "2": 32, "3": 27, "4": 5, "5": 6, "6": 2, "7 to 12": 5}, "modes_that_carry_the_most_heat": [{"branch": 3, "at": "q = (1/19, 0, 0)", "equivalent_wavevectors": 6, "frequency_cm-1": 67, "speed_km_per_s": 9.5, "lifetime_ps": 44, "percent_of_heat": 4.3}, {"branch": 3, "at": "q = (0, 0, 1/3)", "equivalent_wavevectors": 2, "frequency_cm-1": 71, "speed_km_per_s": 9.3, "lifetime_ps": 100, "percent_of_heat": 3.9}, {"branch": 1, "at": "q = (0, 1/19, 1/3)", "equivalent_wavevectors": 6, "frequency_cm-1": 60, "speed_km_per_s": 5.8, "lifetime_ps": 85, "percent_of_heat": 3.0}, {"branch": 1, "at": "q = (1/19, 0, 1/3)", "equivalent_wavevectors": 6, "frequency_cm-1": 59, "speed_km_per_s": 5.6, "lifetime_ps": 86, "percent_of_heat": 2.8}, {"branch": 2, "at": "q = (1/19, 0, 1/3)", "equivalent_wavevectors": 6, "frequency_cm-1": 61, "speed_km_per_s": 5.8, "lifetime_ps": 60, "percent_of_heat": 2.1}, {"branch": 2, "at": "q = (1/19, 0, 0)", "equivalent_wavevectors": 6, "frequency_cm-1": 43, "speed_km_per_s": 6.2, "lifetime_ps": 46, "percent_of_heat": 1.9}, {"branch": 3, "at": "q = (0, 1/19, 1/3)", "equivalent_wavevectors": 6, "frequency_cm-1": 94, "speed_km_per_s": 8.9, "lifetime_ps": 22, "percent_of_heat": 1.8}, {"branch": 3, "at": "q = (1/19, 1/19, 0)", "equivalent_wavevectors": 6, "frequency_cm-1": 114, "speed_km_per_s": 9.1, "lifetime_ps": 18, "percent_of_heat": 1.3}], "heat_capacity_weighted_anharmonic_linewidth_percent_of_frequency": 0.71, "cubic_forces_at_classical_thermal_displacements_percent_of_harmonic": 12, "four_phonon_percent_of_heat_carrying_phonons_scattering": 4, "tunnelling_percent_of_conductivity": 1}, "ground_state": {"method": "r²SCAN", "program": "dft", "energy_above_hull_meV_per_atom": 0, "magnetic_order": "antiferromagnetic"}, "notes_on_the_results": {"notes": ["The forces are those of the antiferromagnetic state that was calculated, at 0 K. Its spins then have less symmetry than the crystal, so the fit averages the force constants over their domains, and misses the harmonic forces by 5.7%. Heat that the spins carry is left out, and so is their scattering of phonons. That scattering would lower the lattice's part, above all where the spins are disordered. In our test at 300 K, MnF₂, MnO and MnTe, and NiO and Fe₂O₃ with a U, came out at 0.7 to 1.4 times their measured conductivities, but Cr₂O₃ at 3.4 times.", "The conductivity would be 5% higher without four-phonon scattering, and 1% lower in the relaxation-time approximation.", "Our own correction for the longest sound waves, which phono3py's mesh samples poorly, gives 10% of the conductivity.", "By the fitted force constants, the lowest optical mode at Γ is 253 cm⁻¹, moving the atoms mostly perpendicular to c, with 65% of its kinetic energy on Mg and 34% on Mn; and the lowest mode of the waves that double the cell, at q = (0, 0, 3/2), is 138 cm⁻¹, moving the atoms mostly perpendicular to c, with 82% of its kinetic energy on Mn and 18% on N. A mode can be low because its atoms are heavy, so these shares needn't show which atom is held most loosely.", "A separate calculation of its harmonic spectrum, by frozen waves, found no imaginary mode at its own wavevectors.", "The remaining notes are on the crystal's structure and ground state.", "A non-collinear magnetic order, of which none was calculated, is likely to be lower.", "In its magnetic order, a distortion strains the crystal by up to 0.2% and shifts atoms by up to 0.02 Å, which is averaged out in the structure that is given.", "Without a U, the gap in r²SCAN of a compound with moments on an open d shell can be several times too narrow."]}, "run_times": {"this_property": ["Drawing of randomly displaced supercells: 1 s on 4 vCPUs (AMD EPYC).", "r²SCAN single point, 44 runs (spin-polarised): from 13 s (48 atoms, 12 k-points) to 71 s (80 atoms, 3×3×3 k-mesh) on 16 vCPUs (AMD EPYC), summing to 21 min.", "PBEsol+U single point (16 atoms, 60 k-points, spin-polarised): 9 s on 4 vCPUs (AMD EPYC).", "PBEsol+U single point, 2 runs (16 atoms, spin-polarised): 8 s (320 k-points) and 10 s (280 k-points) on 16 vCPUs (AMD EPYC).", "PBEsol+U relaxation, 2 runs (16 atoms, spin-polarised): 7 s (60 k-points, 5 steps) and 10 s (128 k-points, 3 steps) on 16 vCPUs (AMD EPYC).", "PBEsol+U single point with band energies, 3 runs (16 atoms, 280 k-points, spin-polarised): from 9 s (bands at 11 k-points) to 19 s (bands at 283 k-points) on 16 vCPUs (AMD EPYC), summing to 40 s.", "PBEsol+U DFPT permittivity and Born charges with their ground state (16 atoms, 160 k-points, further k-points of its own for the field's response, spin-polarised): 58 s on 16 vCPUs (AMD EPYC).", "phono3py and FourPhonon, phonon Boltzmann transport with three-phonon scattering and randomly sampled four-phonon processes, after a fit of force constants to given forces (4 atoms, 3,249 three-phonon q-points): 2.7 min on 16 vCPUs (AMD EPYC).", "Together these used 6.8 vCPU-hours."]}}